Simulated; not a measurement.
{"formula": "ThAgPO", "space_group": "P4/nmm", "property": "lattice thermal conductivity", "of": {"temperature_K": 300}, "method": {"name": "the phonons' Boltzmann equation with three-phonon, four-phonon and isotope scattering, and wave-like tunnelling between branches, on forces from r²SCAN", "program": "The DFT code, phono3py 4.13 and FourPhonon 1.3, with our own scripts for the force constants", "known_error": "In our test of r²SCAN near 300 K on 44 crystals that are bonded in three dimensions, it lay typically 13% above single crystals' measured values and 50% above polycrystals', and one in ten was off by a factor of 2."}, "notes": ["The crystal is taken as perfectly ordered, and any mixing of its elements on one kind of site, as in a solid solution, would usually lower the conductivity, and greatly if their masses differ widely.", "The conductivity is a mean over directions, for the perfect lattice as it is at 0 K, whether or not that survives to this temperature.", "The force constants were fitted to the forces in 90 randomly displaced supercells, without the long-range forces of Born charges, for which the crystal's gap in r²SCAN is too narrow.", "The strongest bonds set the cubic forces' share, which says little of a loosely held atom.", "The carriers' medians are weighted by the heat that each mode carries, and that of the free path needn't be the product of the other two. These medians follow whichever modes still carry the heat, so more scattering can raise them.", "The carriers' speed along a direction is only its part that way, and the figures that name no direction are of the mean.", "Branches are counted from the lowest at each wavevector.", "The phonons' mesh has 1,183 wavevectors, and a listed mode's share of the heat is that of all its equivalent wavevectors together. The modes nearest Γ also stand for the longer waves that the mesh misses, so their shares, and those of the lowest frequencies, depend on the mesh. The four-phonon rates are sampled at random, so the lifetime and share of a mode that is scattered mostly that way can be far off.", "Tunnelling between branches is in the conductivity, and is left out of the shares of the heat and of the medians.", "Wavevectors q are in the reciprocal axes of the conventional cell.", "The vibrations are calculated without spin–orbit coupling, which can shift them with such heavy atoms.", "The remaining notes are on the crystal's structure and ground state.", "r²SCAN puts Cu's and Ag's filled d levels too high, so such a compound's gap is typically 0.6 to 1.1 eV too narrow, and can close."], "caution": "Some of these results are doubtful; see the notes after them.", "values": {"conductivity_W_per_m_K": 5.8, "conductivity_by_axis_W_per_m_K": {"a": 7.8, "b": 7.8, "c": 2.0}, "isotopically_pure_conductivity_W_per_m_K": 5.9, "conductivity_in_100_nm_grains_W_per_m_K": 4.5, "conductivity_by_axis_within_one_100_nm_grain_W_per_m_K": {"a": 6.2, "b": 6.2, "c": 1.3}, "frequency_below_which_heat_is_carried_in_100_nm_grains_cm-1": {"50%": 88, "90%": 341}, "percent_of_heat_by_the_lowest_three_branches_in_100_nm_grains": 35, "lattice_thermal_diffusivity_mm2_per_s": 2.7, "isochoric_heat_capacity_MJ_per_m3_K": 2.14, "heat_carriers": {"median_free_path_nm": 11, "median_speed_km_per_s": 2.2, "median_lifetime_ps": 6.3, "percent_of_heat_capacity_that_carries_half_the_heat": 5.6}, "heat_carriers_along_the_best_direction": {"median_speed_km_per_s": 1.8, "median_lifetime_ps": 6.0, "percent_of_heat_capacity_that_carries_half_the_heat": 4.6}, "heat_carriers_along_the_worst_direction": {"median_speed_km_per_s": 1.5, "median_lifetime_ps": 23, "percent_of_heat_capacity_that_carries_half_the_heat": 0.23}, "frequency_below_which_heat_is_carried_cm-1": {"50%": 74, "90%": 320}, "percent_of_heat_by_frequency_cm-1": {"0 to 50": 34, "50 to 100": 35, "100 to 150": 13, "150 to 200": 1, "200 to 250": 3, "250 to 300": 2, "300 to 350": 5, "350 to 400": 4, "over 400": 3}, "percent_of_heat_by_branch": {"1": 14, "2": 13, "3": 18, "4": 6, "5": 5, "6": 6, "7 to 24": 37}, "modes_that_carry_the_most_heat": [{"branch": 3, "at": "q = (1/13, 0, 0)", "equivalent_wavevectors": 4, "frequency_cm-1": 32, "speed_km_per_s": 4.8, "lifetime_ps": 76, "percent_of_heat": 6.3}, {"branch": 3, "at": "q = (1/13, 0, 1/7)", "equivalent_wavevectors": 8, "frequency_cm-1": 38, "speed_km_per_s": 4.3, "lifetime_ps": 31, "percent_of_heat": 3.2}, {"branch": 3, "at": "q = (1/13, 1/13, 1/7)", "equivalent_wavevectors": 8, "frequency_cm-1": 49, "speed_km_per_s": 4.2, "lifetime_ps": 21, "percent_of_heat": 1.9}, {"branch": 3, "at": "q = (1/13, 1/13, 0)", "equivalent_wavevectors": 4, "frequency_cm-1": 45, "speed_km_per_s": 4.6, "lifetime_ps": 26, "percent_of_heat": 1.6}, {"branch": 1, "at": "q = (1/13, 0, 1/7)", "equivalent_wavevectors": 8, "frequency_cm-1": 20, "speed_km_per_s": 2.2, "lifetime_ps": 57, "percent_of_heat": 1.6}, {"branch": 3, "at": "q = (0, 0, 1/7)", "equivalent_wavevectors": 2, "frequency_cm-1": 22, "speed_km_per_s": 3.9, "lifetime_ps": 75, "percent_of_heat": 1.6}, {"branch": 2, "at": "q = (1/13, 0, 0)", "equivalent_wavevectors": 4, "frequency_cm-1": 19, "speed_km_per_s": 2.8, "lifetime_ps": 46, "percent_of_heat": 1.3}, {"branch": 2, "at": "q = (1/13, 0, 1/7)", "equivalent_wavevectors": 8, "frequency_cm-1": 23, "speed_km_per_s": 2.5, "lifetime_ps": 28, "percent_of_heat": 1.0}], "heat_capacity_weighted_anharmonic_linewidth_percent_of_frequency": 2.2, "cubic_forces_at_classical_thermal_displacements_percent_of_harmonic": 15, "four_phonon_percent_of_heat_carrying_phonons_scattering": 16, "tunnelling_percent_of_conductivity": 4}, "structure": {"origin_choice": 2, "cell": {"a": 3.973, "c": 8.843}, "sites": [["Th", "2c", 0.25, 0.25, 0.3467], ["Ag", "2a", 0.75, 0.25, 0], ["P", "2c", 0.25, 0.25, 0.7989], ["O", "2b", 0.75, 0.25, 0.5]], "relaxed_in": "r²SCAN", "starting_structure": "a calculated one from the Materials Project"}, "ground_state": {"method": "r²SCAN", "program": "dft", "energy_above_hull_meV_per_atom": 0, "magnetic_order": "none"}, "notes_on_the_results": {"notes": ["These force constants put the top of the spectrum at 499 cm⁻¹, where frozen waves give 563, so the fit is doubtful.", "The conductivity would be 24% higher without four-phonon scattering, and 2% lower in the relaxation-time approximation.", "Our own correction for the longest sound waves, which phono3py's mesh samples poorly, gives 8% of the conductivity.", "The grains' walls are taken to scatter every phonon. The conductivity in grains includes 0.21 W/(m K) of tunnelling, which was calculated again with the walls' scattering added to the modes' widths. The values by axis within one grain include tunnelling.", "Tunnelling isn't calculated again for the mean values without four-phonon scattering and with one isotope of each element, but is held at 0.20 W/(m K).", "By the fitted force constants, the lowest optical mode at Γ is 58 cm⁻¹, moving the atoms mostly perpendicular to c, with 70% of its kinetic energy on Ag and 29% on Th; and the lowest mode of the waves that double the cell, at Z, is 35 cm⁻¹, moving the atoms mostly perpendicular to c, with 94% of its kinetic energy on Th. Under 40 cm⁻¹ the fit can be off by tens of cm⁻¹, and can hide a weak instability. A mode can be low because its atoms are heavy, so these shares needn't show which atom is held most loosely.", "A separate calculation of its harmonic spectrum, by frozen waves, found no imaginary mode at its own wavevectors."]}, "run_times": {"this_property": ["Drawing of randomly displaced supercells: 1 s on 4 vCPUs (AMD EPYC).", "r²SCAN single point, 94 runs: from 12 s (24 atoms, 45 k-points) to 62 s (40 atoms, 4×4×4 k-mesh) on 16 vCPUs (AMD EPYC), summing to 42 min.", "phono3py and FourPhonon, phonon Boltzmann transport with three-phonon scattering and randomly sampled four-phonon processes, after a fit of force constants to given forces (8 atoms, 1,183 three-phonon q-points): 3.0 min on 16 vCPUs (AMD EPYC).", "Together these used 12 vCPU-hours."]}}